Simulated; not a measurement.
{"formula": "ZrAu4Zn3", "space_group": "R-3m", "property": "relaxed structure and formation energy", "method": {"name": "r²SCAN", "program": "our DFT code", "known_error": "On alloys and other crystals with few anions or none in our tests, it missed measured formation enthalpies by 0.05 eV per atom and volumes by 1.5% on average. Its competing phases and elements may have used any of our builds. Put on one zero, their energies agreed within 0.13 meV per atom in nine of ten, but about one magnetic run in fifty ended in another state."}, "notes": ["A learned potential took the relaxation's first steps, and DFT finished it. No distortion of lower symmetry was looked for, except any that an order of spins or orbitals brings, so the crystal may be unstable against one.", "The values with spin–orbit coupling rest on a further run, with no atom moved. All the others leave it out. In our tests on six compounds, our DFT code and VASP differed by 0.01 eV per atom on average in the coupling's effect on the formation energy.", "The hull is built from a list of measured and predicted phases of these elements, in the same method. Most of those were relaxed by a learned potential and then loosely by DFT, which in a few left the potential's cell as it was.", "In our tests the cohesive energies of 22 transition metals missed by 0.4 eV per atom on average, and a compound carries its elements' errors in proportion.", "The states at the Fermi level are averaged over about 0.1 eV.", "A label such as Au1 counts that element's sites, in the structure's order.", "The formation energy is relative to ω-Zr (lower in r²SCAN than its usual form), fcc Au and hcp Zn.", "Our list of phases has no other structure of this formula, so none was compared."], "values": {"formation_energy_eV_per_atom": -0.336, "energy_above_hull_meV_per_atom": 35, "cohesive_energy_eV_per_atom": 3.31, "band_gap_eV": 0.0, "states_at_fermi_level_per_eV_per_atom": 0.4, "unenhanced_sommerfeld_coefficient_mJ_per_K2_per_mol_of_atoms": 0.94, "density_g_per_cm3": 13.16, "volume_Å3_per_atom": 16.96, "magnetic_order": "none", "formation_energy_with_spin_orbit_eV_per_atom": -0.352, "band_gap_with_spin_orbit_eV": 0.0, "states_at_fermi_level_with_spin_orbit_per_eV_per_atom": 0.41, "dimensions_of_bonding": 3, "is_polar": false, "nearest_neighbours_Å": {"Au–Zn": 2.64, "Zr–Au": 2.88}, "neighbours": {"Zr": "8 Au (6 at 2.88 and 2 at 3.10 Å) and 6 Zn at 3.27 Å", "Au1": "7 Zn (3 at 2.71, 3 at 2.75 and 1 at 2.92 Å), 6 Au (3 at 3.09 and 3 at 3.16 Å) and 1 Zr at 3.10 Å", "Au2": "5 Zn (3 at 2.64, 1 at 2.69 and 1 at 3.40 Å), 3 Zr at 2.88 Å and 3 Au at 3.09 Å", "Zn1": "8 Au (2 at 2.69 and 6 at 2.71 Å) [cube]", "Zn2": "8 Au (7 at 2.64 to 2.92 and 1 at 3.40 Å), 3 Zn at 3.22 Å and 3 Zr at 3.27 Å"}, "lowest_mixture_of_other_formulas": [{"formula": "Au2Zn3", "space_group": "Cmcm", "share_of_atoms": 0.625, "formation_energy_eV_per_atom": -0.211, "structure_is_from": "Alexandria"}, {"formula": "ZrAu2", "space_group": "I4/mmm", "share_of_atoms": 0.375, "formation_energy_eV_per_atom": -0.637, "structure_is_from": "the Materials Project"}], "energy_above_that_mixture_meV_per_atom": 35}, "structure": {"cell": {"a": 4.406, "c": 24.207}, "sites": [["Zr", "3a", 0, 0, 0], ["Au", "6c", 0, 0, 0.1279], ["Au", "6c", 0, 0, 0.3888], ["Zn", "3b", 0, 0, 0.5], ["Zn", "6c", 0, 0, 0.2484]], "relaxed_in": "r²SCAN", "before_relaxation": {"source": "a calculated one from the Alexandria database", "space_group": "R-3m", "cell": {"a": 4.514, "c": 23.715}, "sites": [["Zr", "3a", 0, 0, 0], ["Au", "6c", 0, 0, 0.1274], ["Au", "6c", 0, 0, 0.3867], ["Zn", "3b", 0, 0, 0.5], ["Zn", "6c", 0, 0, 0.2529]]}}, "notes_on_the_results": {"notes": ["No lower state came from starting with parallel or opposed spins."]}, "run_times": {"relaxation_and_ground_state": ["The learned potential PET-MAD, first guess at the structure, which DFT may not use (8 atoms): 11 s on 4 vCPUs (Intel Xeon).", "Our DFT code, r²SCAN single point, 7 runs: from 8 s (8 atoms, 256 k-points, light settings) to 22 s (16 atoms, 128 k-points, spin-polarised, light settings) on 4 vCPUs (AMD EPYC), summing to 92 s.", "Our DFT code, r²SCAN single point, 2 runs (16 atoms, 128 k-points, spin-polarised, light settings): 16 to 17 s each on 16 vCPUs (AMD EPYC).", "Our DFT code, r²SCAN relaxation (8 atoms, 338 k-points, 7 steps): 11 s on 16 vCPUs (AMD EPYC).", "Our DFT code, r²SCAN single point with band energies (8 atoms, 392 k-points, bands at 180 k-points): 8 s on 16 vCPUs (AMD EPYC).", "Our DFT code, r²SCAN single point with density of states (8 atoms, 196 k-points, 1,568-point k-mesh for the density of states): 29 s on 4 vCPUs (AMD EPYC).", "Our DFT code, r²SCAN+SOC single point with density of states (8 atoms, 196 k-points, 1,568-point k-mesh for the density of states): 21 s on 16 vCPUs (AMD EPYC).", "Together these used 28 vCPU-minutes."]}}